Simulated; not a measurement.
{"formula": "UPu2F8", "space_group": "C2/m", "property": "electric field gradients and quadrupole couplings", "method": {"name": "r²SCAN+U (U = 1 eV on uranium and 1 eV on Pu)", "program": "dft", "known_error": "In our tests on 74 crystals, none a known magnet or with a U, 83 quadrupole couplings lay typically 10% from the measured ones, but small ones can be far off, and in four salts with nearly degenerate d orbitals Fe's Mössbauer splittings were mostly 1.6 to 3 times too large."}, "notes": ["The gradients are for atoms at rest. Vzz is the tensor's principal value of largest size. A site's number counts its element's sites in the structure's order.", "Spin–orbit coupling is left out, which can move the gradients at and beside U and Pu. In our tests it moved some heavy elements' by next to nothing, and Bi's in Bi₂Se₃ by over half.", "The gradients are those of the magnetic state, whose order, uneven filling of the orbitals or slight distortion can give a site a gradient or an asymmetry that the structure's symmetry forbids. Where it makes a site's atoms differ, the largest is given.", "The remaining notes are on the crystal's structure and ground state.", "The ground state's moments on uranium and plutonium are the spins alone, without the orbital moments that spin–orbit coupling brings. The real moments on uranium and plutonium, and their order, may be quite different, and in many such metals they vanish.", "r²SCAN+U can choose the wrong magnetic order, or give one to a crystal that really has none."], "caution": "Some of these results are doubtful; see the notes after them.", "structure": {"cell": {"a": 13.591, "b": 4.146, "c": 7.258, "beta": 100.45}, "sites": [["U", "2a", 0, 0, 0], ["Pu", "4i", 0.2399, 0, 0.74], ["F", "4i", 0.0677, 0, 0.7319], ["F", "4i", 0.1938, 0, 0.0674], ["F", "4i", 0.2925, 0, 0.4326], ["F", "4i", 0.4219, 0, 0.8615]], "relaxed_in": "r²SCAN+U (U = 1 eV on uranium and 1 eV on Pu)", "starting_structure": "a calculated one from the Alexandria database"}, "values": {"sites": {"U": {"Vzz_1e21_V_per_m2": null}, "Pu": {"Vzz_1e21_V_per_m2": null}, "F1": {"Vzz_1e21_V_per_m2": 2.55, "asymmetry": 0.1, "Vzz_axis": "at 30° to its shortest bond (to U)"}, "F2": {"Vzz_1e21_V_per_m2": 0.73, "asymmetry": 0.75, "Vzz_axis": "along a"}, "F3": {"Vzz_1e21_V_per_m2": -1.99, "asymmetry": 0.13, "Vzz_axis": "at 78° to its shortest bond (to Pu)"}, "F4": {"Vzz_1e21_V_per_m2": -2.6, "asymmetry": 0.41, "Vzz_axis": "at 83° to its shortest bond (to U)"}}}, "ground_state": {"method": "r²SCAN+U", "program": "dft", "energy_above_hull_meV_per_atom": 141, "magnetic_order": "ferromagnetic", "kind_of_order_is_decided_in_this_method": false}, "notes_on_the_results": {"notes": ["In 10²¹ V/m², Vzz comes out as −25.9 (asymmetry 0.90) at U and −8.79 (asymmetry 0.03) at Pu. That isn't given as a value, since the f shell may be partly filled, and this calculation can't be relied on for which of its orbitals are filled.", "By Löwdin's projections, F1's p orbital along the axis of Vzz holds 1.82 electrons, and the two across it 1.87 each on average; F3's p orbital along the axis of Vzz holds 1.88 electrons, and the two across it 1.85 each on average; F4's p orbital along the axis of Vzz holds 1.89 electrons, and the two across it 1.84 each on average. These counts move charge from anions to cations, so they compare only between sites with like neighbours, and to about 0.03 electron. In our tests an imbalance of under 0.2 electron followed the gradient poorly.", "Where the asymmetry is near 1, Vzz's sign and axis say little.", "The remaining notes are on the crystal's structure and ground state.", "The lowest calculated mixture of competing phases rests on the fitted energy of U, with which that metal's compounds can be off by 1 eV for each of its atoms. Alloys and other metal-rich compounds of U are left out in r²SCAN+U, and one of them might lower the mixture.", "The magnetic order is undecided, since the lowest states are too close to rank with confidence.", "The electrons with a U may settle in several states, and this is the lowest that a search found in this cell.", "The ground state's Fermi level lies about 0.1 eV above a gap of about 0.8 eV, with 1 electron between them for every 11 atoms.", "The crystal comes out as a metal with its U, which suits insulators: a U favours moments, and an order of charges or orbitals that would open a gap can be missed."]}, "run_times": {"this_property": ["r²SCAN+U single point with electric field gradients, 2 runs (11 atoms, spin-polarised): 3.6 min (972 k-points) and 4.3 min (432 k-points) on 16 vCPUs (Intel Xeon).", "r²SCAN+U single point (11 atoms, 576 k-points, spin-polarised): 2.3 min on 16 vCPUs (Intel Xeon).", "Together these used 2.7 vCPU-hours."]}}